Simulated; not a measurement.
{"formula": "ZnMnGa4Se8", "space_group": "C2", "property": "lattice thermal conductivity", "of": {"temperature_K": 300}, "method": {"name": "the phonons' Boltzmann equation with three-phonon, four-phonon and isotope scattering but none by spins, and wave-like tunnelling between branches, on forces from r²SCAN+rVV10", "program": "The DFT code, phono3py 4.13 and FourPhonon 1.3, with our own scripts for the force constants", "known_error": "In our test of r²SCAN near 300 K on 44 crystals that are bonded in three dimensions, it lay typically 13% above single crystals' measured values and 50% above polycrystals', and one in ten was off by a factor of 2. None of those was a metal or a magnet, or held hydrogen."}, "notes": ["The crystal is taken as perfectly ordered, and any mixing of its elements on one kind of site, as in a solid solution, would usually lower the conductivity, and greatly if their masses differ widely.", "The conductivity is a mean over directions, for the perfect lattice as it is at 0 K, whether or not that survives to this temperature.", "The force constants were fitted to the forces in 70 randomly displaced supercells, with Born charges found by perturbation theory with PBEsol+U, on the crystal as relaxed in that, with a U of 3.9 eV on Mn.", "The strongest bonds set the cubic forces' share, which says little of a loosely held atom.", "The carriers' medians are weighted by the heat that each mode carries, and that of the free path needn't be the product of the other two. These medians follow whichever modes still carry the heat, so more scattering can raise them.", "Branches are counted from the lowest at each wavevector.", "The phonons' mesh has 490 wavevectors, and a listed mode's share of the heat is that of all its equivalent wavevectors together. The modes nearest Γ also stand for the longer waves that the mesh misses, so their shares, and those of the lowest frequencies, depend on the mesh.", "Tunnelling between branches is in the conductivity, and is left out of the shares of the heat and of the medians.", "An element's sites are numbered in the order in which the structure lists them.", "The heat capacity and the diffusivity too are the vibrations' alone.", "Wavevectors q are in the reciprocal axes of the conventional cell.", "The remaining notes are on the crystal's structure and ground state.", "Without a U, the gap in r²SCAN+rVV10 of a compound with moments on an open d shell can be several times too narrow.", "r²SCAN+rVV10 can choose the wrong magnetic order, or give one to a crystal that really has none."], "values": {"conductivity_W_per_m_K": 6.2, "conductivity_by_axis_W_per_m_K": {"a": 5.7, "b": 7.7, "c": 5.3}, "isotopically_pure_conductivity_W_per_m_K": 6.4, "conductivity_in_100_nm_grains_W_per_m_K": 3.2, "conductivity_by_axis_within_one_100_nm_grain_W_per_m_K": {"a": 3.0, "b": 3.9, "c": 2.8}, "frequency_below_which_heat_is_carried_in_100_nm_grains_cm-1": {"50%": 47, "90%": 89}, "percent_of_heat_by_the_lowest_three_branches_in_100_nm_grains": 64, "lattice_thermal_diffusivity_mm2_per_s": 3.8, "isochoric_heat_capacity_MJ_per_m3_K": 1.62, "heat_carriers": {"median_free_path_nm": 96, "median_speed_km_per_s": 2.0, "median_lifetime_ps": 45, "percent_of_heat_capacity_that_carries_half_the_heat": 1.0}, "frequency_below_which_heat_is_carried_cm-1": {"50%": 37, "90%": 70}, "percent_of_heat_by_frequency_cm-1": {"0 to 20": 16, "20 to 30": 21, "30 to 40": 18, "40 to 50": 18, "50 to 60": 13, "60 to 70": 5, "70 to 80": 3, "80 to 90": 2, "90 to 100": 2, "over 100": 3}, "percent_of_heat_by_branch": {"1": 30, "2": 26, "3": 22, "4": 7, "5": 2, "6": 2, "7 to 42": 11}, "modes_that_carry_the_most_heat": [{"branch": 3, "at": "q = (0, 1/5, 0)", "equivalent_wavevectors": 2, "frequency_cm-1": 22, "speed_km_per_s": 3.6, "lifetime_ps": 120, "percent_of_heat": 2.4}, {"branch": 3, "at": "q = (1/7, 0, 0)", "equivalent_wavevectors": 2, "frequency_cm-1": 23, "speed_km_per_s": 3.7, "lifetime_ps": 100, "percent_of_heat": 2.0}, {"branch": 3, "at": "q = (0, 0, 1/7)", "equivalent_wavevectors": 2, "frequency_cm-1": 23, "speed_km_per_s": 3.6, "lifetime_ps": 100, "percent_of_heat": 2.0}, {"branch": 3, "at": "q = (1/7, 1/5, 0)", "equivalent_wavevectors": 4, "frequency_cm-1": 36, "speed_km_per_s": 4.0, "lifetime_ps": 48, "percent_of_heat": 2.0}, {"branch": 3, "at": "q = (0, 1/5, 1/7)", "equivalent_wavevectors": 4, "frequency_cm-1": 36, "speed_km_per_s": 3.9, "lifetime_ps": 49, "percent_of_heat": 1.9}, {"branch": 1, "at": "q = (0, 1/5, 0)", "equivalent_wavevectors": 2, "frequency_cm-1": 16, "speed_km_per_s": 2.5, "lifetime_ps": 150, "percent_of_heat": 1.5}, {"branch": 2, "at": "q = (0, 1/5, 0)", "equivalent_wavevectors": 2, "frequency_cm-1": 16, "speed_km_per_s": 2.6, "lifetime_ps": 140, "percent_of_heat": 1.4}, {"branch": 1, "at": "q = (1/7, 1/5, 0)", "equivalent_wavevectors": 4, "frequency_cm-1": 16, "speed_km_per_s": 1.9, "lifetime_ps": 160, "percent_of_heat": 1.4}], "heat_capacity_weighted_anharmonic_linewidth_percent_of_frequency": 0.8, "cubic_forces_at_classical_thermal_displacements_percent_of_harmonic": 19, "four_phonon_percent_of_heat_carrying_phonons_scattering": 9, "tunnelling_percent_of_conductivity": 2}, "structure": {"cell": {"a": 7.892, "b": 10.853, "c": 7.894, "beta": 90.03}, "sites": [["Zn", "2a", 0, 0, 0], ["Mn", "2b", 0, 0.4986, 0.5], ["Ga", "2a", 0, 0.4984, 0], ["Ga", "2b", 0, 0.0002, 0.5], ["Ga", "4c", 0.2497, 0.2494, 0.7533], ["Se", "4c", 0.0103, 0.8673, 0.7467], ["Se", "4c", 0.0125, 0.3633, 0.2413], ["Se", "4c", 0.2425, 0.1354, 0.4904], ["Se", "4c", 0.2455, 0.6313, 0.9871]], "relaxed_in": "r²SCAN+rVV10", "starting_structure": "a calculated one from the Alexandria database"}, "ground_state": {"method": "r²SCAN+rVV10", "program": "dft", "energy_above_hull_meV_per_atom": 1, "magnetic_order": "antiferromagnetic"}, "notes_on_the_results": {"notes": ["The forces are those of the antiferromagnetic state that was calculated, at 0 K. Its spins then have less symmetry than the crystal, so the fit averages the force constants over their domains, and misses the harmonic forces by 0.8%. Heat that the spins carry is left out, and so is their scattering of phonons. That scattering would lower the lattice's part, above all where the spins are disordered. In our test at 300 K, MnF₂, MnO and MnTe, and NiO and Fe₂O₃ with a U, came out at 0.7 to 1.4 times their measured conductivities, but Cr₂O₃ at 3.4 times.", "The conductivity would be 10% higher without four-phonon scattering, and unchanged in the relaxation-time approximation.", "Our own correction for the longest sound waves, which phono3py's mesh samples poorly, gives 13% of the conductivity.", "The grains' walls are taken to scatter every phonon. The conductivity in grains includes 0.10 W/(m K) of tunnelling, which was calculated again with the walls' scattering added to the modes' widths. The values by axis within one grain include tunnelling.", "By the fitted force constants, the lowest optical mode at Γ is 46 cm⁻¹, with 55% of its kinetic energy on Se (21% on Se2 and 19% on Se1) and 31% on Ga (19% on Ga3); and the lowest mode of the waves that double the cell, at q = (0, 0, 1/2), is 33 cm⁻¹, moving the atoms mostly along a, with 58% of its kinetic energy on Se (26% on Se4 and 17% on Se2), 29% on Ga (16% on Ga3 and 13% on Ga1) and 11% on Zn. Under 40 cm⁻¹ the fit can be off by tens of cm⁻¹, and can hide a weak instability. A mode can be low because its atoms are heavy, so these shares needn't show which atom is held most loosely.", "A separate calculation of its harmonic spectrum, by frozen waves, found no imaginary mode at its own wavevectors."]}, "run_times": {"this_property": ["Drawing of randomly displaced supercells: 2 s on 4 vCPUs (AMD EPYC).", "r²SCAN+rVV10 single point, 74 runs (spin-polarised): from 31 s (84 atoms, 4 k-points) to 6.9 min (140 atoms, 2×2×2 k-mesh) on 16 vCPUs, summing to 2.6 h.", "PBEsol+U single point, 2 runs (28 atoms, spin-polarised): 17 s (16 k-points) and 63 s (72 k-points) on 16 vCPUs.", "PBEsol+U relaxation (28 atoms, 16 k-points, spin-polarised, 5 steps): 23 s on 16 vCPUs (AMD EPYC).", "PBEsol+U single point with band energies, 2 runs (28 atoms, 72 k-points, spin-polarised): 61 s (bands at 7 k-points) and 2.4 min (bands at 85 k-points) on 16 vCPUs (AMD EPYC).", "PBEsol+U DFPT permittivity and Born charges with their ground state (28 atoms, 24 k-points, 72-point k-mesh for the density and further k-points of its own for the field's response, spin-polarised): 6.7 min on 32 vCPUs (Intel Xeon).", "phono3py and FourPhonon, phonon Boltzmann transport with three-phonon scattering and randomly sampled four-phonon processes, after a fit of force constants to given forces (14 atoms, 490 three-phonon q-points): 8.3 min on 16 vCPUs (Intel Xeon).", "Together these used 49 vCPU-hours."]}}